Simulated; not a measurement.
{"formula": "NiSO4·H2O", "space_group": "C2/c", "property": "magnetic ground state among collinear orders", "method": {"name": "r²SCAN+U (U = 2.4 eV on Ni)", "program": "dft", "known_error": "On oxides and halides with a U in our tests, it told rightly whether a magnet has a net moment or is an antiferromagnet in 158 of 184, missed measured ordered moments by 0.3 μB on average, and gave an order to 10 of 11 that really have none."}, "notes": ["The moments are spins alone, and a site's is that within a sphere whose radius is about 0.4 of its atom's shortest bond.", "In our tests on oxides of divalent Mn or Ni, the gap in r²SCAN with a U was mostly too narrow, by up to 1.8 eV."], "caution": "Some of these results are doubtful; see the notes after them.", "values": {"magnetic_order": "antiferromagnetic", "kind_of_order_is_decided_in_this_method": true, "net_moment_μB_per_formula_unit": 0.0, "site_moments_μB": {"Ni": [1.73, -1.73]}, "list_of_orders": [{"order": "the ground state's order (spins opposed in all of the Ni–Ni pairs at 3.72 Å and all at 5.12 Å)", "energy_meV_per_magnetic_atom": -3.1}, {"order": "spins opposed in all of the Ni–Ni pairs at 3.72 Å and half at 5.12 Å", "energy_meV_per_magnetic_atom": -2.6}, {"order": "spins opposed in half of the Ni–Ni pairs at 3.72 Å and all at 5.12 Å", "energy_meV_per_magnetic_atom": -2.0}, {"order": "spins opposed in all of the Ni–Ni pairs at 3.72 Å and none at 5.12 Å", "energy_meV_per_magnetic_atom": -1.6}, {"order": "parallel spins", "energy_meV_per_magnetic_atom": 0}]}, "structure": {"cell": {"a": 6.762, "b": 7.694, "c": 7.409, "beta": 116.81}, "sites": [["Ni", "4c", 0.25, 0.25, 0], ["H", "8f", 0.0872, 0.0454, 0.7038], ["S", "4e", 0, 0.4107, 0.25], ["O", "4e", 0, 0.8793, 0.25], ["O", "8f", 0.0162, 0.302, 0.0943], ["O", "8f", 0.2009, 0.4766, 0.8424]], "relaxed_in": "r²SCAN+U (U = 2.4 eV on Ni)", "starting_structure": "a measured one from the Crystallography Open Database"}, "ground_state": {"method": "r²SCAN+U", "program": "dft", "energy_above_hull_meV_per_atom": 0}, "notes_on_the_results": {"notes": ["By their coarse meshes of k-points, the list's energies can be several meV off.", "Spins are opposed in all of the Ni–Ni pairs at 3.72 Å and in all at 5.12 Å. The spins form alternating (100) layers, 3.0 Å apart.", "This is the lowest state found from ten collinear starts. The list's distances and energies, per Ni, are from rougher runs with fewer k-points, on the structure relaxed from parallel spins. With the full k-points, and relaxed only where that promised a gain, this state lies 3.0 meV per Ni below parallel spins. The list leaves out further states, from −1.4 up."]}}